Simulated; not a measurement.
{"formula": "InAl3P4", "space_group": "P-43m", "property": "a dopant's or impurity's charge states, levels and formation energy", "of": {"defect": "interstitial Pd"}, "series": ["Guests between the atoms in InAl3P4 (P-43m)", "Pd between the atoms in different crystals"], "results": {"r²SCAN": {"method": {"name": "r²SCAN supercell at one k-point, searched from several starting structures in PBEsol, corrected for its size, and set against HSE06's band edges, with the energies of the states that are stable or nearly so from a larger supercell of 96 atoms", "program": "VASP 6.6.1 for the supercells and the alignment of the band edges, and our DFT code for the host's permittivities, gap in HSE06 and competing phases, with our own scripts for the search, the relaxations and the size correction", "known_error": "As it's run here, against 10 measured levels of interstitials (all in Si or Ge), this method was 0.08 eV off on average, or 7% of the gap (18% at worst), where guessing mid-gap is 27% off. Any that it didn't find in the gap (2) count as at its edge. That passed our mark. As it's run here, against 33 measured levels of 4d and 5d metals on a site (21 in Si or Ge), this method was 0.18 eV off on average, or 14% of the gap (35% at worst), and mostly too high, where guessing mid-gap is 26% off. Any that it didn't find in the gap (5) count as at its edge. That passed our mark. The tests of the method as it's run here weren't blind: the calculation, and our rules for which values count, were refined after results on those cases had been seen, though nothing was fitted to them. Formation energies were checked only for 8 interstitial 3d metals in Si, and were 0.43 eV (16%) from measured ones on average, and mostly too low.", "formation_energies": "They are VASP's, all lowered by 0.03 eV, which is our DFT code's difference from it on single points at a charge of 0, each with its own elements. That is because VASP's PAW files here are lighter."}, "values": {"host_band_gap_in_HSE06_eV": 2.4, "stable_charges": [1, 0], "further_charges_may_be_stable": true, "transition_levels": [{"charges": "+1/0", "above_valence_band_eV": 0.29, "below_conduction_band_eV": 2.11}], "formation_energy_with_fermi_level_at_valence_band_top_eV": {"+3": 1.79, "+2": 1.32, "+1": 1.21, "0": 1.5}, "formation_energy_with_fermi_level_in_mid_gap_eV": 1.5, "growth_for_these_energies": {"favours_the_defect": "most", "chemical_potentials_from_elements_at_0_K_eV": {"Pd": -0.79}, "in_equilibrium_with": ["the phases into which the crystal would decompose, in its place", "solid InP from the Materials Project", "solid PdP₂ from the Materials Project", "solid Pd₂In₃ from the Materials Project"]}, "unpaired_electrons": {"+1": 1, "0": 0}}, "bader_charges": {"method": "Bader's partition of r²SCAN's density in our DFT code, on VASP's structures and spins, in units of e. They are usually much smaller than formal charges.", "by_the_cell's_charge": {"+1": {"guest": -0.29, "nearest_neighbours": [{"element": "In", "count": 1, "mean_charge": 0.95, "in_the_perfect_crystal": 0.95}, {"element": "Al", "count": 3, "mean_charge": 2.21, "in_the_perfect_crystal": 2.2}, {"element": "P", "count": 4, "mean_charge": -1.73, "in_the_perfect_crystal": -1.89}]}, "0": {"guest": -0.39, "nearest_neighbours": [{"element": "In", "count": 2, "mean_charge": 0.95, "in_the_perfect_crystal": 0.95}, {"element": "Al", "count": 4, "mean_charge": 2.22, "in_the_perfect_crystal": 2.2}, {"element": "P", "count": 4, "mean_charge": -1.82, "in_the_perfect_crystal": -1.89}]}}}, "second_code": {"method": "Our DFT code repeated the stable states in r²SCAN as single points on VASP's structures and spins, with its own PAW files and its own energies of the elements. It then searched each for a lower electronic state, with the spin free and the atoms held. The structures, the band edges, any change in a larger supercell and any hydrogen-like estimate are taken from the first calculation, so those aren't checked.", "levels_above_valence_band": {"(+1/0)": {"VASP_eV": 0.29, "dft_eV": 0.28, "difference_as_percent_of_the_gap": -0.5}}, "formation_energy_from_the_elements_in_mid_gap": {"VASP_eV": 0.74, "dft_eV": 0.71, "difference_as_percent": -3.6}, "search_by_charge": {"+1": "It found no state more than 0.05 eV lower.", "0": "It found no state more than 0.05 eV lower."}}, "g0w0": {"method": "Our DFT code ran G₀W₀ from r²SCAN, without spin–orbit coupling, on the host's own cell, with a k-mesh of 3×3×3, and on the defect's closed shells, with the supercell's 48 sites and one k-point. A closed shell's quasiparticle gives the level with the atoms held, and our own code corrects that for the cell's size, taking its charge as a point. VASP's energy of the relaxation that follows is added where an electron leaves, and subtracted where one arrives. A level that takes several electrons at once is the mean of its steps. These levels weren't converged in the cell's size or checked against measurements, and a d or f level can depend strongly on the functional from which G₀W₀ starts.", "host's_gap_eV": 2.68, "levels": {"(+1/0)": {"r²SCAN's_level_as_percent_of_HSE06's_gap": 12, "G₀W₀'s_level_above_its_valence_band_eV": 0.26, "as_percent_of_its_gap": 10, "steps": [{"from_charge": 0, "to_charge": 1, "G₀W₀'s_level_with_the_atoms_held_eV": 0.03, "r²SCAN's_relaxation_energy_eV": 0.16, "change_in_a_larger_supercell_eV": 0.07}]}}}}, "HSE06": {"method": {"name": "HSE06 supercell at one k-point, with the atoms relaxed from where r²SCAN left them after a search in PBEsol, and corrected for its size, with r²SCAN's changes of energy in a larger supercell of 96 atoms", "program": "Our DFT code, after the semilocal runs in VASP 6.6.1, with our own scripts for the search, the relaxations and the size correction", "known_error": "As it's run here, against 9 measured levels of interstitials (all in Si or Ge), this method was 0.13 eV off on average, or 12% of the gap (28% at worst), where guessing mid-gap is 26% off. Any that it didn't find in the gap (2) count as at its edge. That missed our pass mark, since it lacked over a fifth of the levels. It gave no value for 1 more. As it's run here, against 33 measured levels of 4d and 5d metals on a site (21 in Si or Ge), this method was 0.12 eV off on average, or 10% of the gap (32% at worst), and mostly too high, where guessing mid-gap is 26% off. Any that it didn't find in the gap (6) count as at its edge. That passed our mark. The tests of the method as it's run here weren't blind: the calculation, and our rules for which values count, were refined after results on those cases had been seen, though nothing was fitted to them."}, "values": {"host_band_gap_eV": 2.4, "stable_charges": [1, 0], "further_charges_may_be_stable": true, "transition_levels": [{"charges": "+1/0", "above_valence_band_eV": 0.16, "below_conduction_band_eV": 2.25}]}}, "DD-RSH-CAM": {"method": {"name": "DD-RSH-CAM supercell at one k-point, with the atoms relaxed from where r²SCAN left them after a search in PBEsol, and corrected for its size, with r²SCAN's changes of energy in a larger supercell of 96 atoms", "program": "Our DFT code, after the semilocal runs in VASP 6.6.1, with our own scripts for the search, the relaxations and the size correction", "known_error": "As it's run here, against 9 measured levels of interstitials (all in Si or Ge), this method was 0.23 eV off on average, or 20% of the gap (54% at worst), and mostly too high, where guessing mid-gap is 26% off. Any that it didn't find in the gap (2) count as at its edge. That missed our pass mark, since it lacked over a fifth of the levels. It gave no value for 1 more. As it's run here, against 31 measured levels of 4d and 5d metals on a site (21 in Si or Ge), this method was 0.17 eV off on average, or 13% of the gap (32% at worst), and mostly too high, where guessing mid-gap is 25% off. Any that it didn't find in the gap (6) count as at its edge. That passed our mark. It gave no value for 2 more. The tests of the method as it's run here weren't blind: the calculation, and our rules for which values count, were refined after results on those cases had been seen, though nothing was fitted to them."}, "values": {"host_band_gap_eV": 2.55, "stable_charges": [1, 0], "further_charges_may_be_stable": true, "transition_levels": [{"charges": "+1/0", "above_valence_band_eV": 0.25, "below_conduction_band_eV": 2.3}]}}}, "formation_energy_from_the_elements_in_mid_gap": {"about": "The guest comes from its element at 0 K, and any atom that it replaces returns to its own, so no compound limits their chemical potentials. The Fermi level is in the middle of HSE06's gap, and each method has its own lowest charge there. The elements have r²SCAN's structures and magnetic orders in each method, but for weak moments and moves worth under 0.05 eV, and any change that r²SCAN found in a larger supercell is added in each. Unless it's noted otherwise, the r²SCAN and rev-vdW-DF2 values are VASP's, shifted by our DFT code's difference from it on single points in r²SCAN. The HSE06 value comes from the same code and supercells as its levels, with no dispersion forces. The rev-vdW-DF2 value comes from single points in VASP on r²SCAN's structures and spins, at each charge within 0.5 eV of the lowest in r²SCAN. HSE06's and rev-vdW-DF2's formation energies haven't been checked against measurements. HSE06's value rests on elemental Pd, and a hybrid is poorly suited to a metal with partly filled d bands.", "r²SCAN": {"program": "VASP, shifted towards our DFT code", "charge": 0, "energy_eV": 0.71}, "HSE06": {"program": "our DFT code", "charge": 0, "energy_eV": 0.3, "by_charge_with_fermi_level_at_valence_band_top_eV": {"+1": 0.15, "0": 0.3}}, "rev-vdW-DF2": {"program": "VASP, shifted towards our DFT code", "charge": 0, "energy_eV": 0.69}, "agreement": {"on_the_sign": "they agree", "spread_eV": 0.41, "spread_as_percent_of_the_mean_size": 72}}, "explaining_quantities": {"about": "These are for the first supercell, and the charges that came out stable, except those whose energy is only an estimate. Each functional relaxes from the last one's structure, and stops once it's predicted to gain under 8 meV more (16 in r²SCAN, after its first step), so distances may be a few hundredths of an Å off its own minimum, or still the last one's. One k-point can split bonds that should be equal, by as much as 6% for a soft centre in a narrow gap, and so a splitting of that size doesn't show a real distortion. A guest's move off its site may be false too. Orbitals are Kohn–Sham ones at the supercell's one k-point, which misses the band edges, and count from that functional's own valence-band top with no correction for the cell's charge, so they aren't transition levels. The nearest atoms needn't all be bonded.", "host_band_edges_on_r²SCAN's_structure_with_the_mean_potentials_aligned": {"r²SCAN": {"valence_band_top_eV": 0.0, "conduction_band_bottom_eV": 2.06}, "HSE06": {"valence_band_top_eV": -0.28, "conduction_band_bottom_eV": 2.12}}, "host_static_permittivity_in_r²SCAN_principal_values": [10.2, 10.2, 10.2], "r²SCAN": {"moments_and_shares": "within VASP's atomic spheres", "by_charge": {"+1": {"nearest_atoms_Å": {"P": [2.39, 2.49, 2.51, 2.73], "Al": [2.67, 2.78, 2.9], "In": [2.75]}, "largest_move_of_a_host_atom_Å": 0.16, "the_cell's_moment_μB": 1, "moment_on_the_guest_μB": 0.22, "highest_filled_orbital": {"eV": -0.17, "percent_on_the_guest": 33}, "lowest_empty_orbital": {"eV": 0.17, "percent_on_the_guest": 36}}, "0": {"no_atom_moved_in_this_functional": true, "nearest_atoms_Å": {"P": [2.52, 2.53, 2.53, 2.54], "Al": [2.77, 2.77, 2.79, 2.8], "In": [2.84, 2.85]}, "largest_move_of_a_host_atom_Å": 0.08, "the_cell's_moment_μB": 0, "highest_filled_orbital": {"eV": 0.02, "percent_on_the_guest": 37}, "lowest_empty_orbital": {"eV": 2.42, "percent_on_the_guest": 16}}}}, "HSE06": {"moments_and_shares": "Hirshfeld's and Voronoi's, in our DFT code", "by_charge": {"+1": {"nearest_atoms_Å": {"P": [2.38, 2.48, 2.52, 2.74], "Al": [2.67, 2.79, 2.91], "In": [2.74]}, "largest_move_of_a_host_atom_Å": 0.17, "the_cell's_moment_μB": 1, "moment_on_the_guest_μB": 0.25, "highest_filled_orbital": {"eV": -0.26, "percent_on_the_guest": 14}, "lowest_empty_orbital": {"eV": 0.59, "percent_on_the_guest": 22}}, "0": {"nearest_atoms_Å": {"P": [2.52, 2.54, 2.54, 2.54], "Al": [2.77, 2.77, 2.8, 2.8], "In": [2.85, 2.85]}, "largest_move_of_a_host_atom_Å": 0.09, "the_cell's_moment_μB": 0, "highest_filled_orbital": {"eV": -0.05, "percent_on_the_guest": 18}, "lowest_empty_orbital": {"eV": 2.81, "percent_on_the_guest": 4}}}}, "DD-RSH-CAM": {"moments_and_shares": "Hirshfeld's and Voronoi's, in our DFT code", "by_charge": {"+1": {"nearest_atoms_Å": {"P": [2.38, 2.48, 2.52, 2.74], "Al": [2.67, 2.79, 2.91], "In": [2.74]}, "largest_move_of_a_host_atom_Å": 0.17, "the_cell's_moment_μB": 1, "moment_on_the_guest_μB": 0.28, "highest_filled_orbital": {"eV": -0.31, "percent_on_the_guest": 10}, "lowest_empty_orbital": {"eV": 0.84, "percent_on_the_guest": 23}}, "0": {"no_atom_moved_in_this_functional": true, "nearest_atoms_Å": {"P": [2.52, 2.53, 2.53, 2.54], "Al": [2.77, 2.77, 2.79, 2.8], "In": [2.84, 2.85]}, "largest_move_of_a_host_atom_Å": 0.08, "the_cell's_moment_μB": 0, "highest_filled_orbital": {"eV": -0.12, "percent_on_the_guest": 14}, "lowest_empty_orbital": {"eV": 2.97, "percent_on_the_guest": 4}}}}}, "structure": {"host": {"relaxed_in": "r²SCAN", "relaxed_by": "our DFT code", "cell": {"a": 5.579}, "sites": [["In", "1a", 0, 0, 0], ["Al", "3c", 0, 0.5, 0.5], ["P", "4e", 0.261, 0.261, 0.261]], "starting_structure": "an ordered model of a disordered alloy, made by putting other elements into a structure from the Materials Project or the Crystallography Open Database and relaxing it with the learned potential PET-OMat"}, "defect_in_r²SCAN": {"supercell_vectors_Å": [[-5.579, -5.579, 5.579], [-5.579, 5.579, 5.579], [-5.579, 0.0, -11.159]], "the_16_nearest_atoms_from_the_guest_by_charge_Å": {"+1": [["P", -1.14, 1.61, 1.35], ["P", -1.13, -1.44, -1.68], ["P", 1.59, -1.44, 1.31], ["Al", 0.21, 0.04, 2.66], ["P", 1.55, 1.52, -1.65], ["In", -2.74, 0.0, -0.23], ["Al", 0.19, -2.77, -0.16], ["Al", 0.21, 2.89, -0.19], ["Al", 0.19, 0.08, -2.99], ["In", 3.05, 0.06, -0.17], ["P", -1.13, -1.41, 3.96], ["P", -1.14, -4.07, 1.29], ["P", 1.53, 1.52, 3.95], ["P", -4.08, -1.41, 1.32], ["Al", -2.57, -2.72, 2.61], ["P", -1.16, 4.18, -1.63]], "0": [["P", 1.38, -1.49, 1.49], ["P", -1.38, 1.51, 1.48], ["P", -1.38, -1.49, -1.52], ["P", 1.37, 1.51, -1.51], ["Al", 0.0, -2.77, -0.01], ["Al", 0.01, 0.02, 2.77], ["Al", -0.02, 0.02, -2.79], ["Al", 0.0, 2.8, -0.01], ["In", 2.84, 0.01, -0.01], ["In", -2.85, 0.02, -0.02], ["P", -1.32, -1.43, 4.1], ["P", -1.33, -4.11, 1.43], ["P", 1.32, -4.11, -1.46], ["P", 1.34, 1.47, 4.1], ["P", 1.31, -1.43, -4.13], ["P", 1.34, 4.13, 1.44]]}}}, "notes": {"on all the methods": ["Charges from +4 to 0 were calculated, in a supercell of 48 atoms whose images lie 9.7 Å apart. There, at one mean-value k-point, away from Γ, VASP relaxed 137 defect structures with PBEsol, and then, with r²SCAN, the best at each charge that the defect held. A relaxation stops, often at its first step in the second functional, once it is predicted to gain under 4 meV more in the first or 8 meV in the second (16 after its first step), and that gain is counted. One that runs out of steps may have up to 50 meV left. The size correction (after Kumagai and Oba) uses a static permittivity of 10.2. Of the structures in PBEsol, 96 began from random places, at charges of +3, +2, +1 and 0. An earlier best structure at each such charge was also relaxed further in PBEsol, towards a tolerance of 0.2 meV. Where PBEsol left other forms near the best there, the lowest few were relaxed in r²SCAN too. Last, four in PBEsol began from the best structure of a nearby charge. That stage, with its finds carried to nearby charges, lowered the first supercell's own state by 0.06 eV at +1.", "Only its likeliest places and some random ones were calculated, so a lower one may have been missed.", "A guest that takes a host atom's site, and leaves that atom between the others, can count as this defect too, but the search often misses such forms. The values aren't compared with those of the two as separate defects, which may cost less.", "Only the nearest neighbours are listed, so longer bonds may be left out.", "Every value leaves out spin–orbit coupling, which in r²SCAN narrows the host's gap by 0.04 eV (2%).", "The host was relaxed with its symmetry kept. On a coarser k-mesh that both codes took, VASP's gap with the supercell's PAW files differs from our DFT code's in HSE06 by +0.001 eV (+0.1%), and in DD-RSH-CAM by +0.004 eV (+0.1%).", "DD-RSH-CAM's share of exact exchange comes from the electronic permittivity in r²SCAN, and wasn't made self-consistent. Fitted to the screening in the random-phase approximation on r²SCAN's bands, its inverse range is 1.23 Å⁻¹.", "The search can still miss a lower structure. In 91 settled defects of a random sample, twelve further random starting structures at each charge that they held lowered the least energy at some Fermi level by over 0.1 eV in 11, in r²SCAN's first supercell. The median of those falls was 0.4 eV (17% of the gap), and the largest 1.9 eV. Counting unstable charges too, 27 of 424 states fell by over 0.1 eV. This record's search had one more round than was tested there, and how often that still misses a structure wasn't measured.", "At a charge of +1, the search's last stage replaced its earlier state, for a gain of under 0.5 eV. That earlier state could still be the lower in a larger supercell or a hybrid.", "To scale any error here, 0.1 eV is 4.2% of this crystal's gap in HSE06. The tests and other runs of ours that the methods' notes cite mostly used earlier builds of the programs."], "on r²SCAN": ["Aligned by the mean electrostatic potential, HSE06's valence-band top lies 0.28 eV below r²SCAN's, and its conduction-band bottom 0.06 eV above r²SCAN's, whose gap is 2.06 eV with the supercell's settings. Unless it is said below, a deep level stays put while those edges move, so its depth changes by that edge's shift.", "With r²SCAN, VASP also relaxed the states that are stable or nearly so in a larger supercell, of 96 atoms whose images lie 13.7 Å apart, and corrected them likewise. That changed their energies by −0.03 eV at +2, −0.10 eV at +1 and −0.03 eV at 0. The results include those changes, while the structures and the relaxation that follows a capture are the first cell's. Any other charge takes the change of the nearest one that was repeated. Counting from the valence-band top, the first cell alone gave (+1/0) at 0.22 eV.", "At a charge of +1, with one unpaired electron and 57% of the atoms' spin on one Pd and one P, it has 4 P at 2.39 to 2.73 Å, 3 Al at 2.67 to 2.90 Å and 1 In at 2.75 Å. At a charge of 0, it has 4 P at 2.53 Å, 4 Al at 2.77 to 2.80 Å and 2 In at 2.85 Å.", "These energies put the crystal 12 meV per atom above its competing phases of other formulas, which is within the functional's error, so it is taken as level with them, which narrows the chemical potentials' range or fixes them. From its element at 0 K, whatever else that would form, it costs 0.79 eV less.", "Of that relaxation, 0.05 eV is the correction for the cell's size, mostly for the ions' polarisation beyond it. The motion and its forces are only those within the cell. By the forces that set off that motion, the phonons' mean energy is 34 meV, and so the Huang–Rhys factor is 6.2. That makes the band 0.20 eV wide at half its height in the cold, and 0.26 eV at 300 K. The two states' parabolas cross 4.4 eV up, which is the classical barrier to capture without light. Any error in HSE06's gap passes into these energies. Stiff modes rule the phonons' mean energy, so the Huang–Rhys factor is a lower bound. This isn't the light of a transition within Pd's own d or f shells, which wasn't calculated. In our tests of an earlier version of this method in GaN, emission peaks were 0.15 to 0.9 eV too low, or 4 to 26% of its gap.", "Where Pd has a partly filled d or f shell, its levels are less sure, since r²SCAN misplaces such a shell. No run was made at a negative charge, since the search stops where PBEsol shows no level of the defect's own for more electrons, so such a state isn't ruled out.", "These numbers aren't settled, and are only for information. With the Fermi level at the valence-band top, the formation energy came out at 2.62 eV at a charge of +4.", "The size correction reaches 1.9 eV in the first supercell, so the energy at a charge of +3 is less sure. HSE06 often makes so wide a gap too narrow, by a few tenths of an eV or, in the widest, by over 2 eV, so levels may lie further from one edge or both than is given, and one just inside the true gap may be missed. The edges' error also passes into the formation energies of charged states, and of those with a shallow or localised carrier.", "The chemical potentials rest on energies at 0 K in r²SCAN, by our DFT code, of the elements, the host and any competing phases, each relaxed within its symmetry and searched for lower magnetic states in small cells. Those phases were picked from lists of known and predicted crystals by earlier calculations and learned potentials' estimates, so one may have been missed. Unmeasured cells that seem to be only the host with a little of the guest weren't counted."], "on HSE06": ["Our DFT code then relaxed the perfect cell and six of the defect's structures in HSE06, on the same lattice. The perfect cell's atoms moved by up to 0.01 Å, which gained 0.00 eV, and the defect's structures were given the same moves beforehand. The valence-band top and the gap of 2.40 eV are HSE06's by our DFT code for the crystal's own cell, whose atoms were relaxed likewise, but on a k-mesh and with its symmetry kept. That hardly changed the gap.", "At each structure's end our DFT code searched for a lower electronic state, with the net spin free. The atoms were held in that search, so it can miss a state that is lower only once they have moved. For the states that count it found none more than 0.03 eV lower.", "With r²SCAN, VASP also relaxed the states that are stable or nearly so in a larger supercell, of 96 atoms whose images lie 13.7 Å apart, and corrected them likewise. That changed their energies by −0.03 eV at +2, −0.10 eV at +1 and −0.03 eV at 0. HSE06 wasn't run in that cell, and its energies at those charges are given the same changes. Any other charge takes the change of the nearest one that was repeated.", "No negative state was found to be stable in the gap.", "Counting from the valence-band top, the study from r²SCAN's energies, in the same gap, has (+1/0) at 0.29 eV.", "At a charge of +1, with one unpaired electron and 52% of the atoms' spin on one P and one Pd, it has 4 P at 2.38 to 2.74 Å, 2 Al at 2.67 to 2.79 Å and 1 In at 2.74 Å. At a charge of 0, it has 4 P at 2.53 Å, 4 Al at 2.77 to 2.80 Å and 2 In at 2.85 Å.", "The defect's own relaxation in HSE06 gained 0.02 eV at +4, 0.01 eV at +3, 0.01 eV at +2, 0.01 eV at +1 and 0.00 eV at 0.", "Of that relaxation, 0.05 eV is the correction for the cell's size, mostly for the ions' polarisation beyond it. The motion and its forces are only those within the cell. By the forces that set off that motion, the phonons' mean energy is 33 meV, and so the Huang–Rhys factor is 7.9. That makes the band 0.22 eV wide at half its height in the cold, and 0.29 eV at 300 K. The two states' parabolas cross 3.8 eV up, which is the classical barrier to capture without light. Any error in HSE06's gap passes into these energies. Stiff modes rule the phonons' mean energy, so the Huang–Rhys factor is a lower bound. This isn't the light of a transition within Pd's own d or f shells, which wasn't calculated. This hybrid's light, as it's calculated here, wasn't checked against measurement.", "Where Pd has a partly filled d or f shell, its levels are less sure, since its starting structures and spins come from semilocal functionals, and a hybrid too can misplace such a shell. No run was made at a negative charge, since the search stops where PBEsol shows no level of the defect's own for more electrons, so such a state isn't ruled out.", "HSE06 often makes so wide a gap too narrow, by a few tenths of an eV or, in the widest, by over 2 eV, so levels may lie further from one edge or both than is given, and one just inside the true gap may be missed."], "on DD-RSH-CAM": ["Our DFT code then relaxed the perfect cell and six of the defect's structures in DD-RSH-CAM, on the same lattice. The perfect cell's atoms hardly moved. The valence-band top and the gap of 2.55 eV are DD-RSH-CAM's by our DFT code for the crystal's own cell, whose atoms were relaxed likewise, but on a k-mesh and with its symmetry kept. That hardly changed the gap. DD-RSH-CAM's share of exact exchange falls from 100% at short range to 13% at long range, which is the inverse of the crystal's electronic permittivity, and is half way between at 0.4 Å.", "At each structure's end our DFT code searched for a lower electronic state, with the net spin free. The atoms were held in that search, so it can miss a state that is lower only once they have moved. For the states that count it found none more than 0.03 eV lower.", "With r²SCAN, VASP also relaxed the states that are stable or nearly so in a larger supercell, of 96 atoms whose images lie 13.7 Å apart, and corrected them likewise. That changed their energies by −0.03 eV at +2, −0.10 eV at +1 and −0.03 eV at 0. DD-RSH-CAM wasn't run in that cell, and its energies at those charges are given the same changes. Any other charge takes the change of the nearest one that was repeated.", "As the Fermi level rises through the gap, the defect's charge goes from +1 to 0. (+1/0) lies 0.25 eV above the valence-band top and 2.30 eV below the conduction-band bottom. No negative state was found to be stable in the gap.", "Counting from the valence-band top, the study from r²SCAN's energies, in HSE06's gap of 2.4 eV, has (+1/0) at 0.29 eV.", "At a charge of +1, with one unpaired electron and 54% of the atoms' spin on one Pd and one P, it has 4 P at 2.38 to 2.74 Å, 2 Al at 2.67 to 2.79 Å and 1 In at 2.74 Å. At a charge of 0, it has 4 P at 2.53 Å, 4 Al at 2.77 to 2.80 Å and 2 In at 2.85 Å.", "The defect's own relaxation in DD-RSH-CAM gained 0.02 eV at +4, 0.01 eV at +3, 0.01 eV at +2, 0.01 eV at +1 and 0.00 eV at 0.", "At a charge of +1 the defect can capture an electron from the conduction-band bottom, which frees 2.30 eV. Of that relaxation, 0.05 eV is the correction for the cell's size, mostly for the ions' polarisation beyond it. The motion and its forces are only those within the cell. By the forces that set off that motion, the phonons' mean energy is 33 meV, and so the Huang–Rhys factor is 7.8. That makes the band 0.22 eV wide at half its height in the cold, and 0.29 eV at 300 K. The two states' parabolas cross 4.0 eV up, which is the classical barrier to capture without light. Any error in DD-RSH-CAM's gap passes into these energies. Stiff modes rule the phonons' mean energy, so the Huang–Rhys factor is a lower bound. This isn't the light of a transition within Pd's own d or f shells, which wasn't calculated. This hybrid's light, as it's calculated here, wasn't checked against measurement.", "Where Pd has a partly filled d or f shell, its levels are less sure, since its starting structures and spins come from semilocal functionals, and a hybrid too can misplace such a shell. No run was made at a negative charge, since the search stops where PBEsol shows no level of the defect's own for more electrons, so such a state isn't ruled out."]}, "run_times": ["HSE06 single point, with a search for lower states, in our DFT code, 2 runs (48 to 49 atoms): 73 to 131 s each on 8 vCPUs (AMD EPYC, Intel Xeon).", "HSE06 relaxation, with a search for lower states, in our DFT code, 8 runs (48 to 49 atoms): 143 to 2,549 s each on 8 vCPUs (AMD EPYC, Intel Xeon).", "HSE06 band edges of the host in our DFT code, 2 runs (8 atoms): 6 to 10 s each on 16 vCPUs (AMD EPYC, Intel Xeon).", "HSE06 relaxation of the host's own cell in our DFT code (8 atoms): 13 s on 8 vCPUs (AMD EPYC).", "DD-RSH-CAM single point, with a search for lower states, in our DFT code, 2 runs (48 to 49 atoms): 69 to 297 s each on 8 vCPUs (AMD EPYC, Intel Xeon).", "DD-RSH-CAM relaxation, with a search for lower states, in our DFT code, 8 runs (48 to 49 atoms): 64 to 2,018 s each on 8 vCPUs (AMD EPYC, Intel Xeon).", "DD-RSH-CAM band edges of the host in our DFT code, 2 runs (8 atoms): 11 to 21 s each on 16 vCPUs (Intel Xeon).", "DD-RSH-CAM relaxation of the host's own cell in our DFT code (8 atoms): 36 s on 8 vCPUs (Intel Xeon).", "HSE06 single point of a reference in our DFT code (1 atoms): 12 s on 8 vCPUs (AMD EPYC).", "r²SCAN single point, with a search for lower states, in our DFT code, 3 runs (48 to 49 atoms): 26 to 56 s each on 8 vCPUs (AMD EPYC, Intel Xeon).", "r²SCAN single point of a reference in our DFT code (1 atoms): 3 s on 8 vCPUs (AMD EPYC).", "G₀W₀ of the host in our DFT code (8 atoms): 17 s on 16 vCPUs (AMD EPYC).", "G₀W₀ of a doped supercell in our DFT code (49 atoms): 33 s on 16 vCPUs (AMD EPYC)."]}